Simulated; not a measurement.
{"formula": "Zr3TiC2Se2", "space_group": "P3m1", "property": "relaxed structure and formation energy", "method": {"name": "r²SCAN", "program": "dft", "known_error": "On compounds other than oxides and halides in our tests, it missed measured formation enthalpies by 0.06 eV per atom and volumes by 1.6% on average. Its competing phases and elements may have used any of our builds. Put on one zero, their energies agreed within 0.13 meV per atom in nine of ten, but about one magnetic run in fifty ended in another state."}, "notes": ["A learned potential took the relaxation's first steps, and DFT finished it. No distortion of lower symmetry was looked for, except any that an order of spins or orbitals brings, so the crystal may be unstable against one.", "The hull is built from a list of measured and predicted phases of these elements, in the same method. Most of those were relaxed by a learned potential and then loosely by DFT, which in a few left the potential's cell as it was.", "In our tests the cohesive energies of 22 transition metals missed by 0.4 eV per atom on average, and a compound carries its elements' errors in proportion.", "The states at the Fermi level are averaged over about 0.1 eV.", "A label such as Zr1 counts that element's sites, in the structure's order.", "Our list of phases has no other structure of this formula, so none was compared."], "values": {"formation_energy_eV_per_atom": -1.328, "energy_above_hull_meV_per_atom": 20, "cohesive_energy_eV_per_atom": 6.58, "band_gap_eV": 0.0, "states_at_fermi_level_per_eV_per_atom": 0.2, "unenhanced_sommerfeld_coefficient_mJ_per_K2_per_mol_of_atoms": 0.47, "density_g_per_cm3": 6.64, "volume_Å3_per_atom": 15.74, "magnetic_order": "none", "dimensions_of_bonding": 3, "is_polar": true, "nearest_neighbours_Å": {"Ti–C": 2.24, "Zr–C": 2.33, "Ti–Se": 2.66, "Zr–Se": 2.78}, "neighbours": {"Zr1": "3 C at 2.33 Å, 3 Se at 2.79 Å, 3 Ti at 3.00 Å and 6 Zr at 3.43 Å [ZrC₃Se₃ octahedron, angles 76 to 95°]", "Zr2 and Zr3": "3 C at 2.33 Å, 3 Se at 2.78 Å and 9 Zr at 3.14 to 3.43 Å [ZrC₃Se₃ octahedron, angles 76 to 95°]", "Ti": "3 C at 2.24 Å, 3 Se at 2.66 Å, 3 Zr at 3.00 Å and 6 Ti at 3.43 Å [TiC₃Se₃ octahedron, angles 80 to 100°]", "C1": "6 Zr at 2.33 Å", "C2": "3 Ti at 2.24 Å and 3 Zr at 2.33 Å", "Se1": "3 Ti at 2.66 Å and 3 Zr at 2.78 Å", "Se2": "6 Zr (3 at 2.78 and 3 at 2.79 Å)"}, "lowest_mixture_of_other_formulas": [{"formula": "Zr2CSe", "space_group": "P6_3/mmc", "share_of_atoms": 0.75, "formation_energy_eV_per_atom": -1.39, "structure_is_by_analogy": true}, {"formula": "Ti2CSe", "space_group": "P6_3/mmc", "share_of_atoms": 0.25, "formation_energy_eV_per_atom": -1.22, "structure_is_by_analogy": true}], "energy_above_that_mixture_meV_per_atom": 20}, "structure": {"cell": {"a": 3.434, "c": 12.335}, "sites": [["Zr", "1a", 0, 0, 0], ["Zr", "1a", 0, 0, 0.3173], ["Zr", "1b", "1/3", "2/3", 0.515], ["Ti", "1b", "1/3", "2/3", 0.8174], ["C", "1c", "2/3", "1/3", 0.416], ["C", "1c", "2/3", "1/3", 0.9013], ["Se", "1a", 0, 0, 0.6732], ["Se", "1b", "1/3", "2/3", 0.159]], "relaxed_in": "r²SCAN", "before_relaxation": {"source": "a calculated one from the Open Quantum Materials Database", "space_group": "P3m1", "cell": {"a": 3.436, "c": 12.395}, "sites": [["Zr", "1a", 0, 0, 0], ["Zr", "1a", 0, 0, 0.3171], ["Zr", "1b", "1/3", "2/3", 0.5154], ["Ti", "1b", "1/3", "2/3", 0.8178], ["C", "1c", "2/3", "1/3", 0.416], ["C", "1c", "2/3", "1/3", 0.9014], ["Se", "1a", 0, 0, 0.6745], ["Se", "1b", "1/3", "2/3", 0.1587]]}}, "notes_on_the_results": {"notes": ["Through its 3 C and 3 Se, Zr1 shares a face with 1 Zr, edges with 6 Zr and 3 Ti, and corners with 6 Zr (Zr–Se–Zr 138°) and 3 Ti. Through its 3 C and 3 Se, Zr2 shares a face with 1 Zr, edges with 9 Zr, and corners with 9 Zr (Zr–C/Se–Zr 138 to 180°). Through its 3 C and 3 Se, Zr3 shares a face with 1 Ti, edges with 9 Zr, and corners with 3 Zr (Zr–C–Zr 180°) and 6 Ti. Through its 3 C and 3 Se, Ti shares a face with 1 Zr, edges with 3 Zr and 6 Ti, and corners with 9 Zr.", "The formation energy is relative to ω-Zr (lower in r²SCAN than its usual form), ω-Ti (lower in r²SCAN than its usual form), graphite and trigonal Se.", "No lower state came from starting with parallel or opposed spins.", "Its electrons could fill whole bands, but these overlap the next by at least 0.75 eV."]}, "run_times": {"relaxation_and_ground_state": ["The learned potential PET-MAD, first guess at the structure, which DFT may not use (8 atoms): 16 s on 4 vCPUs (AMD EPYC).", "r²SCAN single point, 8 runs: from 8 s (8 atoms, 288 k-points, light settings) to 27 s (16 atoms, 144 k-points, spin-polarised, light settings) on 4 vCPUs (AMD EPYC), summing to 1.8 min.", "r²SCAN single point, 2 runs (16 atoms, spin-polarised, light settings): 18 s (150 k-points) and 18 s (144 k-points) on 16 vCPUs (AMD EPYC).", "r²SCAN relaxation, 2 runs (8 atoms): 9 s (363 k-points, 5 steps) and 13 s (784 k-points, 4 steps) on 16 vCPUs (AMD EPYC).", "r²SCAN single point with band energies (8 atoms, 450 k-points, bands at 182 k-points): 10 s on 16 vCPUs (AMD EPYC).", "Together these used 26 vCPU-minutes."]}}